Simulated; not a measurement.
{"formula": "Cr14MoO24", "space_group": "P-1", "property": "band gap", "method": {"name": "HSE06, without phonons or spin–orbit coupling", "program": "dft", "known_error": "In our tests on 44 magnetic insulators of 3d metals, HSE06 missed the measured gap, mostly an edge of absorption, by 0.7 eV on average, and was usually too wide."}, "notes": ["Whether the gap is direct is left open, since the calculated cell is nearly 4 copies of a smaller one, whose bands it folds together.", "The remaining notes are on the crystal's structure and ground state.", "r²SCAN+U can choose the wrong magnetic order, or give one to a crystal that really has none."], "values": {"band_gap_eV": 2.01, "gap_type": null, "least_direct_gap_eV": null, "sizes_of_the_largest_moments_within_atomic_spheres_μB": {"Cr": 2.45}}, "structure": {"cell": {"a": 5.026, "b": 5.385, "c": 16.586, "alpha": 83.91, "beta": 81.32, "gamma": 62.31}, "sites": [["Cr", "2i", 0.0626, 0.4601, 0.413], ["Cr", "2i", 0.064, 0.6742, 0.2104], ["Cr", "2i", 0.2083, 0.7779, 0.8295], ["Cr", "2i", 0.3189, 0.699, 0.6618], ["Cr", "2i", 0.3079, 0.9207, 0.4622], ["Cr", "2i", 0.4022, 0.0911, 0.0901], ["Cr", "2i", 0.4357, 0.8402, 0.2888], ["Mo", "1a", 0, 0, 0], ["O", "2i", 0.0148, 0.7114, 0.9382], ["O", "2i", 0.0408, 0.7375, 0.4859], ["O", "2i", 0.1068, 0.118, 0.3616], ["O", "2i", 0.1554, 0.1125, 0.8916], ["O", "2i", 0.214, 0.4988, 0.7629], ["O", "2i", 0.2322, 0.9535, 0.1886], ["O", "2i", 0.2557, 0.5695, 0.3123], ["O", "2i", 0.2911, 0.9846, 0.7324], ["O", "2i", 0.3644, 0.3576, 0.61], ["O", "2i", 0.3851, 0.3879, 0.1474], ["O", "2i", 0.4095, 0.8088, 0.0169], ["O", "2i", 0.4883, 0.191, 0.4378]], "relaxed_in": "r²SCAN+U (U = 1 eV on Cr and 2.7 eV on Mo)", "starting_structure": "a calculated one from the Materials Project"}, "ground_state": {"method": "r²SCAN+U", "program": "dft", "energy_above_hull_meV_per_atom": 63, "band_gap_eV": 1.03, "magnetic_order": "antiferromagnetic"}, "notes_on_the_results": {"notes": ["The remaining notes are on the crystal's structure and ground state.", "Against the structure on which the magnetic orders were first compared, the lowest one's relaxation shifts atoms by up to 0.06 Å."]}, "run_times": {"this_property": ["HSE06 single point with band energies (39 atoms, 24 k-points, bands at 4 k-points, spin-polarised): 3.0 min on 32 vCPUs (Intel Xeon)."]}}